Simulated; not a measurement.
{"molecule": "SiH(NEt2)2", "what": "The cross section and rate for the ionisation of bis(diethylamido)hydridosilicon by electrons, with its polarisability, in the gas", "formula": "C8H21N2Si", "ligands": {"NEt2": "diethylamido"}, "about": "Each species is calculated as one molecule in vacuum, in its lowest form found. Molecules are chosen to fill series, and some have never been made.", "series": ["The ions of MH(NEt2)2, in the gas", "The ions of SiHX2, in the gas", "The ions of SiHₙ(NEt2)2, in the gas", "The ions of SiH₃₋ₙ(NEt2)ₙ, in the gas", "The ions of SiH(NEt2)ₙ, in the gas"], "method": {"structure": "The lowest form found of the neutral, a doublet, from starts that the learned potential OrbMol-v2 proposed. It was relaxed in ωB97X-D3(BJ), in PySCF.", "cross_section": "The binary-encounter-Bethe (BEB) model of Kim and Rudd (Phys. Rev. A 50, 3954), a formula with no fitted constant, on the binding and kinetic energies of Hartree–Fock orbitals from PySCF 2.15.1. Those are in def2-TZVP. The level with the largest share (96%) of the orbital that ωB97X-D3(BJ)'s ion lacks is moved to ωB97M-V's vertical ionisation energy, as is any that lies above that, and the others keep Hartree–Fock's energies, which are often too deep. The rates depend strongly on those levels, so they're rougher than the peak. It's the total over all the ions that a collision gives, but leaves out excitation followed by autoionisation. Orbitals of like energies are listed together. Atoms beyond Ne have that basis uncontracted, and SBKJC core potentials, after Huo and Kim (Chem. Phys. Lett. 319, 576). Ionisation from those cores is left out.", "on_G₀W₀'s_levels": "The same sum, on ωB97X-D3(BJ)'s orbitals in that basis, with their binding energies from PySCF's G₀W₀ (density-fitted, by analytic continuation), and with no level moved. Each estimates a band of the photoelectron spectrum, without spin–orbit coupling, though beyond about 20 eV a real band often breaks up into satellites. Levels that DFT puts deeper than 40 eV only keep DFT's energies, and are marked so. A level's make-up is Löwdin's, in the free atoms' orbitals. Each spin has levels of its own, which only roughly stand for the ion's multiplets.", "dipole_and_polarisability": "ωB97M-V without its VV10 term, in PySCF, with all electrons in x2c-TZVPPall and diffuse functions. The polarisability is the electronic part alone, from the dipole in small static fields."}, "checks_against_measurements": ["On 13 measured peak cross sections of main-group molecules (etchants, CO2 and halides of Si, Ga, Ge and Sn), BEB on Hartree–Fock's levels is off by a mean of 1.54 Å² (20.6%), and it misses the limits that were set beforehand (20% in values, 50% in their differences, and 85% of those with the right sign). Its mean signed error is -9.8%, and its largest is 3.71 Å². Its differences between related molecules are 38% off, and 10 of the 11 that are clearly not zero have the right sign. On those 13, BEB on G₀W₀'s levels is off by 22.7%, and misses the limits too. On 7 more (alcohols, oxides of nitrogen and C2H2), which are too few to judge, the two are off by 12.5% and 20.6%, or 16.1% and 19.5% with a rough value for SiMe4.", "The rates, and the cross sections away from the peak, aren't checked.", "On 240 measured photoelectron bands up to 20 eV, of 50 small closed-shell molecules with no metal (matched in order), G₀W₀ is off by a mean of 0.24 eV (1.6%) and at most 1.0 eV, which passes the limit of 3% that was set beforehand. On 58 measured first bands of closed shells, many with heavy atoms, G₀W₀ is off by a mean of 0.15 eV (1.3%) and at most 0.5 eV, which passes the limit of 3% that was set beforehand. Radicals' aren't checked.", "On 16 measured polarisabilities (of hydrides, halides, three metallocenes and OsO4), ωB97M-V is off by a mean of 0.31 Å³ (3.6%), which passes the limit of 6% that was set beforehand, as do its trends. It had no case like this one, so this counts as unchecked."], "vertical_ionisation_energy_eV": {"ωB97M-V": 6.44, "PBE0-D3(BJ)": 6.5, "r²SCAN-D4": 6.44, "B2GP-PLYP-D3(BJ)": 6.41}, "Hartree–Fock_orbitals_[binding_eV,kinetic_eV,electrons]": [[7.8, 27.3, 1, "moved to the ionisation energy"], [9.3, 42.7, 1], [9.6, 42.0, 2], [10.6, 34.3, 1], [12.3, 30.4, 1], [12.4, 33.6, 3], [13.0, 32.6, 4], [13.3, 28.5, 2], [13.8, 30.9, 6], [14.1, 29.3, 4], [14.8, 26.6, 2], [15.2, 32.8, 2], [15.5, 30.0, 6], [15.8, 28.0, 2], [16.3, 24.5, 2], [17.4, 27.6, 4], [17.9, 26.4, 2], [19.0, 27.2, 2], [21.1, 37.0, 2], [21.7, 33.5, 2], [23.3, 34.9, 4], [26.3, 37.8, 4], [27.7, 36.4, 4], [32.4, 45.1, 3], [32.8, 44.3, 1], [305.6, 435.9, 16], [422.5, 601.8, 4]], "BEB_cross_section_Å²": {"8 eV": 0.331, "10 eV": 0.82, "12 eV": 1.6, "15 eV": 3.77, "20 eV": 9.92, "30 eV": 19.4, "50 eV": 27.3, "70 eV": 29.0, "100 eV": 28.2, "200 eV": 22.3, "500 eV": 13.0, "1000 eV": 7.88}, "its_peak": {"eV": 74, "Å²": 29.0}, "BEB_rate_coefficient_for_Maxwellian_electrons_m³_per_s": {"kT = 2 eV": {"value": 1.2e-15, "with_the_methods'_highest_and_lowest_ionisation_energies": [1.1e-15, 1.2e-15]}, "kT = 3 eV": {"value": 6.8e-15, "with_the_methods'_highest_and_lowest_ionisation_energies": [6.7e-15, 6.8e-15]}, "kT = 5 eV": {"value": 3.8e-14, "with_the_methods'_highest_and_lowest_ionisation_energies": [3.8e-14, 3.9e-14]}, "kT = 10 eV": {"value": 2e-13, "with_the_methods'_highest_and_lowest_ionisation_energies": [2e-13, 2e-13]}}, "on_G₀W₀'s_levels": {"G₀W₀_levels_[binding_eV,kinetic_eV,electrons,make-up]": [[6.9, 27.6, 1, "43% Si 3p, 26% N 2p"], [8.3, 44.6, 2, "70% N 2p"], [8.7, 39.3, 1, "59% N 2p"], [9.5, 35.4, 1, "45% N 2p, 24% Si 3p"], [11.5, 33.3, 2, "38% H 1s, 35% C 2p"], [11.6, 33.9, 2, "36% C 2p, 35% H 1s"], [12.3, 32.6, 4, "49% C 2p, 41% H 1s"], [12.5, 28.7, 1, "40% H 1s, 40% C 2p"], [12.7, 31.3, 2, "50% C 2p, 34% H 1s"], [13.0, 31.4, 5, "58% C 2p, 33% H 1s"], [13.3, 30.1, 4, "58% C 2p, 33% H 1s"], [13.9, 27.4, 2, "52% C 2p, 36% H 1s"], [14.0, 33.4, 2, "62% C 2p"], [14.4, 30.0, 5, "60% C 2p, 24% H 1s"], [14.4, 33.2, 1, "56% C 2p, 21% N 2p"], [14.7, 28.6, 2, "64% C 2p, 26% H 1s"], [15.2, 24.9, 2, "52% C 2p, 29% H 1s"], [16.0, 28.2, 4, "55% C 2p, 20% H 1s"], [16.5, 26.8, 2, "52% C 2p, 20% H 1s"], [17.4, 28.5, 2, "40% C 2p, 24% H 1s"], [18.9, 38.0, 2, "32% H 1s, 26% C 2p"], [19.4, 33.2, 2, "26% H 1s, 23% C 2s"], [20.8, 35.9, 4, "36% C 2s, 31% H 1s"], [23.0, 38.8, 4, "42% C 2s, 26% H 1s"], [24.2, 37.4, 4, "58% C 2s, 26% H 1s"], [27.5, 45.5, 4, "41% N 2s, 28% C 2s"], [279.7, 435.5, 16, "99% C 1s", "DFT's"], [391.6, 601.4, 4, "100% N 1s", "DFT's"]], "BEB_cross_section_Å²": {"8 eV": 0.198, "10 eV": 0.964, "12 eV": 1.96, "15 eV": 5.18, "20 eV": 12.5, "30 eV": 23.1, "50 eV": 31.4, "70 eV": 32.9, "100 eV": 31.7, "200 eV": 24.8, "500 eV": 14.4, "1000 eV": 8.66}, "its_peak": {"eV": 71, "Å²": 32.9}, "BEB_rate_coefficient_for_Maxwellian_electrons_m³_per_s": {"kT = 2 eV": 1.3e-15, "kT = 3 eV": 8.3e-15, "kT = 5 eV": 4.8e-14, "kT = 10 eV": 2.4e-13}, "agreement": "Its first level, at 6.89 eV, is 7% above ωB97M-V's vertical ionisation energy. Its peak is 13% above that on Hartree–Fock's levels, and its rate at kT = 3 eV is 23% above theirs."}, "in_ωB97M-V": {"dipole_moment_D": 1.34, "mean_polarisability_Å³": 22.5}, "atoms_in_ωB97X-D3(BJ)_Å": "Si 0.000 0.000 0.000; H 0.634 1.366 0.079; C -2.773 -2.033 1.427; C -2.265 -0.594 1.509; N -0.812 -0.488 1.437; C -0.089 -0.767 2.676; C -0.092 0.406 3.657; H -2.345 -2.657 2.228; H -2.493 -2.484 0.461; H -3.870 -2.073 1.522; H -2.628 -0.119 2.438; H -2.698 -0.010 0.680; H -0.513 -1.665 3.161; H 0.950 -1.022 2.417; H -1.117 0.690 3.944; H 0.388 1.287 3.201; H 0.456 0.150 4.578; C 2.349 -3.174 0.573; C 1.192 -2.498 -0.160; N 1.344 -1.050 -0.280; C 2.519 -0.574 -1.002; C 2.608 -1.048 -2.452; H 3.293 -3.104 0.010; H 2.132 -4.244 0.719; H 2.508 -2.716 1.562; H 0.256 -2.683 0.389; H 1.065 -2.965 -1.155; H 3.434 -0.871 -0.457; H 2.499 0.527 -0.978; H 2.723 -2.141 -2.523; H 3.478 -0.592 -2.952; H 1.701 -0.764 -3.009", "run_times": ["ωB97X-D3(BJ) relaxations of a neutral species, with its vibrations, and its single points in four functionals and with spin–orbit coupling, and its ions at that structure, its Hartree–Fock orbitals and its dipole in small fields, in PySCF (32 atoms): 2,154 s on 16 vCPUs (Intel Xeon).", "ωB97X-D3(BJ) single points of a neutral and its cation, with the neutral's Hartree–Fock orbitals and G0W0 levels, in PySCF (32 atoms): 459 s on 16 vCPUs (AMD EPYC)."]}